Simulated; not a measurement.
{"formula": "Mg3CrAu12", "space_group": "P4/mmm", "property": "plasma frequency and Fermi velocity", "method": {"name": "r²SCAN", "program": "The DFT code and BoltzTraP2 26.3.1", "known_error": "In our tests on 28 metals, its plasma frequencies missed the measured ones by 13% in the median and were mostly too high, most of all in the magnets Fe and FeSn, at 1.7 and 2.6 times the measured."}, "notes": ["BoltzTraP2 interpolated the bands from 3312 irreducible k-points. The sums over the Fermi surface are at 300 K, without spin–orbit coupling. The plasma frequency is Drude's, unscreened. All electrons are taken to have one mean free path λ, which isn't calculated. Correlations that make electrons heavier are left out.", "These are the figures of the magnetic order that is given, and can change much with that order.", "The remaining notes are on the crystal's structure and ground state.", "r²SCAN puts the magnetic metals Cr, Fe and Co too low in energy beside many of their compounds, so one that has been made can seem unstable, most of all where that element is among its competing phases.", "r²SCAN can give a metal moments that are too large, or that the real one lacks, and can choose the wrong order."], "caution": "The crystal's structure or ground state is in some doubt; see the notes after the results.", "values": {"plasma_frequency_eV": 6.49, "rms_fermi_velocity_1e5_m_per_s": 9.55, "resistivity_times_mean_free_path_1e-16_ohm_m2": 11.6, "lowest_plasma_frequency_eV": 6.26, "highest_plasma_frequency_eV": 6.6, "resistivity_times_mean_free_path_along_best_axis_1e-16_ohm_m2": 11.4, "resistivity_times_mean_free_path_along_worst_axis_1e-16_ohm_m2": 12.1, "spin_polarisation_of_current_percent": -2}, "structure": {"cell": {"a": 4.096, "c": 16.447}, "sites": [["Mg", "1a", 0, 0, 0], ["Mg", "2g", 0, 0, 0.2514], ["Cr", "1b", 0, 0, 0.5], ["Au", "1c", 0.5, 0.5, 0], ["Au", "1d", 0.5, 0.5, 0.5], ["Au", "2h", 0.5, 0.5, 0.2505], ["Au", "4i", 0, 0.5, 0.1253], ["Au", "4i", 0, 0.5, 0.3756]], "relaxed_in": "r²SCAN", "starting_structure": "a calculated one from the Alexandria database"}, "ground_state": {"method": "r²SCAN", "program": "dft", "energy_above_hull_meV_per_atom": 27, "magnetic_order": "ferromagnetic", "kind_of_order_is_decided_in_this_method": false}, "notes_on_the_results": {"notes": ["The plasma frequency is 6.60 eV in the ab plane and 6.26 along c, with a root mean square of 6.49.", "The resistivity times λ is 11.4 × 10⁻¹⁶ Ω m² in the ab plane and 12.1 along c, with a harmonic mean of 11.6.", "The mean plasma frequency is 4.55 eV for the majority spin and 4.62 eV for the minority spin, which add in squares. In these sums the two spins have 0.15 and 0.15 states per eV and atom, with root-mean-square velocities of 9.50 and 9.60 × 10⁵ m/s. With one relaxation time, the current's spin polarisation is 2%, in favour of the minority spin.", "The remaining notes are on the crystal's structure and ground state.", "The magnetic order is undecided, since the lowest states are too close to rank with confidence."]}, "run_times": {"this_property": ["r²SCAN single point with band energies, 32 runs (16 atoms, 784 k-points, spin-polarised): from 48 s to 3.4 min (both of those: bands at 276 k-points) on 16 vCPUs, summing to 64 min.", "BoltzTraP2, band interpolation and Boltzmann transport, 5 runs (16 atoms, 21 bands): from 16 s (40 irreducible k-points) to 37 s (1,248 irreducible k-points) on 4 vCPUs (AMD EPYC), summing to 2.3 min.", "BoltzTraP2, band interpolation and Boltzmann transport (16 atoms, 21 bands, 3,312 irreducible k-points): 71 s on 32 vCPUs (AMD EPYC).", "Together these used 18 vCPU-hours."]}}